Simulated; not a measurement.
{"formula": "YAgS2", "space_group": "P-42_1m", "property": "infrared spectrum", "method": {"name": "r²SCAN, from the harmonic vibrations at Γ and the Born charges", "program": "dft", "known_error": "In our tests of r²SCAN on 200 measured infrared and Raman lines of 41 crystals, half of the frequencies were within 1.6% and nine in ten within 7%, soft ones worst, but no intensity was compared with a measurement."}, "notes": ["By symmetry, the optical modes are 3A1 + 2B1, seen in Raman spectra alone; 3B2 + 6E, seen in both Raman and infrared spectra; and A2, seen in neither.", "Only a few kinds of bond are examined in naming a mode's motion, so it may also stretch others.", "The lines are at their harmonic, transverse frequencies. Stability away from Γ wasn't calculated. Intensities are areas, averaged over directions and for a mole of the formula as it's written. A relative one has the largest as 100, and is null where symmetry forbids the line. Brackets give the direction of the field that is absorbed. Only the main shares of the kinetic energy are given.", "The remaining notes are on the crystal's structure and ground state.", "r²SCAN puts Cu's and Ag's filled d levels too high, so such a compound's gap is typically 0.6 to 1.1 eV too narrow, and can close."], "structure": {"cell": {"a": 6.545, "c": 4.093}, "sites": [["Ag", "2a", 0, 0, 0], ["Y", "2c", 0, 0.5, 0.2335], ["S", "4e", 0.2004, 0.7004, 0.7352]], "relaxed_in": "r²SCAN", "starting_structure": "a calculated one from the Open Quantum Materials Database"}, "values": {"infrared_active_lines": 9, "strongest_line_cm-1": 200, "its_intensity_km_per_mol": 911, "total_intensity_km_per_mol": 1941, "highest_polar_longitudinal_frequency_cm-1": 328, "lines": [{"frequency_cm-1": 38, "symmetry": "B1", "relative_intensity": null, "raman_active": true, "kinetic_energy": "Ag 97%"}, {"frequency_cm-1": 73, "symmetry": "E (⊥ c)", "relative_intensity": 0, "raman_active": true, "kinetic_energy": "Ag 70%, Y 22%"}, {"frequency_cm-1": 78, "symmetry": "B2 (∥ c)", "relative_intensity": 0, "raman_active": true, "kinetic_energy": "Ag 58%, Y 33%"}, {"frequency_cm-1": 87, "symmetry": "A1", "relative_intensity": null, "raman_active": true, "kinetic_energy": "Y 86%"}, {"frequency_cm-1": 91, "symmetry": "E (⊥ c)", "relative_intensity": 0, "raman_active": true, "kinetic_energy": "Ag 67%, Y 25%"}, {"frequency_cm-1": 161, "symmetry": "B1", "relative_intensity": null, "raman_active": true, "kinetic_energy": "S 97%", "motion": "stretches Ag–S"}, {"frequency_cm-1": 168, "symmetry": "E (⊥ c)", "relative_intensity": 18, "raman_active": true, "kinetic_energy": "Y 84%"}, {"frequency_cm-1": 189, "symmetry": "B2 (∥ c)", "relative_intensity": 68, "raman_active": true, "kinetic_energy": "S 66%, Y 33%", "motion": "stretches Y–S"}, {"frequency_cm-1": 200, "symmetry": "E (⊥ c)", "relative_intensity": 100, "raman_active": true, "kinetic_energy": "S 66%, Y 26%", "motion": "stretches Ag–S and Y–S"}, {"frequency_cm-1": 226, "symmetry": "E (⊥ c)", "relative_intensity": 0, "raman_active": true, "kinetic_energy": "S 93%", "motion": "stretches Y–S and Ag–S"}, {"frequency_cm-1": 228, "symmetry": "A1", "relative_intensity": null, "raman_active": true, "kinetic_energy": "S 87%", "motion": "stretches Y–S"}, {"frequency_cm-1": 257, "symmetry": "A2", "relative_intensity": null, "raman_active": false, "kinetic_energy": "S 100%", "motion": "stretches Ag–S"}, {"frequency_cm-1": 264, "symmetry": "E (⊥ c)", "relative_intensity": 25, "raman_active": true, "kinetic_energy": "S 89%", "motion": "stretches Y–S and Ag–S"}, {"frequency_cm-1": 270, "symmetry": "A1", "relative_intensity": null, "raman_active": true, "kinetic_energy": "S 99%", "motion": "stretches Y–S"}, {"frequency_cm-1": 323, "symmetry": "B2 (∥ c)", "relative_intensity": 0, "raman_active": true, "kinetic_energy": "S 100%", "motion": "stretches Y–S"}]}, "ground_state": {"method": "r²SCAN", "program": "dft", "energy_above_hull_meV_per_atom": 0, "magnetic_order": "none"}, "notes_on_the_results": {"notes": ["The Born charges, as means over directions and each element's atoms, are 0.93 for Ag, 4.28 for Y and −2.60 for S. A line's dipole needn't follow from the mean Born charges, since their principal values run from −3.42 to −1.82 for S."]}, "run_times": {"this_property": ["r²SCAN DFPT Γ-point phonons, permittivity and Born charges with their ground state (8 atoms, 80 k-points, further k-points of its own for the field's response): 39 s on 16 vCPUs (Intel Xeon)."]}}